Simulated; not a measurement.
{"formula": "Ti2CrIn", "space_group": "P4/mmm", "property": "altermagnetism and spin splitting", "method": {"name": "r²SCAN", "program": "dft", "known_error": "Its classing of a given order agreed with a second analysis for all 137 antiferromagnets in our tests, so it is as sure as the calculated order and structure."}, "notes": ["The remaining notes are on the crystal's structure and ground state.", "r²SCAN puts the magnetic metals Cr, Fe and Co too low in energy beside many of their compounds, so one that has been made can seem unstable, most of all where that element is among its competing phases.", "r²SCAN can give a metal moments that are too large, or that the real one lacks, and can choose the wrong order."], "structure": {"cell": {"a": 3.188, "c": 6.493}, "sites": [["Ti", "2g", 0, 0, 0.2097], ["Cr", "1c", 0.5, 0.5, 0], ["In", "1d", 0.5, 0.5, 0.5]], "relaxed_in": "r²SCAN", "starting_structure": "a calculated one from the Alexandria database"}, "values": {"is_altermagnet": false, "largest_spin_moment_within_a_sphere_μB": 1.1}, "ground_state": {"method": "r²SCAN", "program": "dft", "energy_above_hull_meV_per_atom": 35, "magnetic_order": "antiferromagnetic"}, "notes_on_the_results": {"notes": ["In the calculated order, spins are parallel out to 6.38 Å, and opposed in all of the Cr–Cr pairs at 6.49 Å and in none at 7.13 Å. The real crystal's pattern can be another.", "It isn't an altermagnet, since a translation takes one spin's atoms to the other's, which makes the two spins' bands the same at every k-point. None of the orders that were searched is one."]}}